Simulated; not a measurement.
{"formula": "La4B6O15", "space_group": "C2/c", "property": "Bader charges", "method": {"name": "r²SCAN, with Bader's analysis of the density", "program": "our DFT code", "known_error": "In our tests on over 100 crystals, our DFT code's and VASP's mean charges of an element differed by 0.01 e in the median, and by about 0.3 e at most, in perchlorates, where our DFT code's match a calculation with all the electrons."}, "notes": ["Sites are numbered by element in the order of the structure's list, and are given only where an element's atoms differ by 0.05 e or more.", "A Bader charge is not an oxidation state: in a salt it's usually smaller, and in an alloy it also counts how the atoms share the space.", "Our own script averages the atoms' charges, and gives any maximum of the density on a bond between two like atoms of a non-metal or metalloid to those atoms.", "The remaining notes are on the crystal's structure and ground state.", "The gap in r²SCAN is typically 20 to 30% too narrow, by our tests."], "structure": {"cell": {"a": 12.182, "b": 4.486, "c": 19.777, "beta": 97.54}, "sites": [["La", "8f", 0.1216, 0.2101, 0.0935], ["La", "8f", 0.1416, 0.2121, 0.3035], ["B", "8f", 0.06, 0.282, 0.6943], ["B", "8f", 0.1051, 0.2899, 0.9107], ["B", "8f", 0.1735, 0.1996, 0.4726], ["O", "4e", 0, 0.8452, 0.25], ["O", "8f", 0.0023, 0.1833, 0.6253], ["O", "8f", 0.0585, 0.3985, 0.1955], ["O", "8f", 0.0931, 0.3918, 0.4326], ["O", "8f", 0.1303, 0.1025, 0.972], ["O", "8f", 0.1698, 0.1508, 0.7012], ["O", "8f", 0.1873, 0.2702, 0.8642], ["O", "8f", 0.2091, 0.2864, 0.5461]], "relaxed_in": "r²SCAN", "starting_structure": "a calculated one from the Materials Project"}, "values": {"mean_charges_e": {"La": 2.24, "B": 2.43, "O": -1.57}, "charges_of_unlike_sites_e": {"O1": -1.58, "O2": -1.59, "O3": -1.51, "O4": -1.62, "O5": -1.62, "O6": -1.52, "O7": -1.51, "O8": -1.6}, "mean_basin_volumes_Å3": {"La": 18.0, "B": 1.2, "O": 12.6}}, "ground_state": {"method": "r²SCAN", "program": "our DFT code", "energy_above_hull_meV_per_atom": 23, "magnetic_order": "none"}, "run_times": {"this_property": ["Our DFT code, r²SCAN single point with Bader charges (50 atoms, 80 k-points): 70 s on 16 vCPUs (Intel Xeon)."]}}